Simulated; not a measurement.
{"material": "amorphous Dy₂Zr₂O₇ on monolayer MoS₂", "family": "amorphous insulators on monolayer channels", "design": {"channel": "MoS2", "host": "Zr", "guest": "Dy", "share": 0.5, "nitrogen": 0}, "what": "one periodic stack of amorphous Dy₂Zr₂O₇ and monolayer MoS₂, with two interfaces", "formula": "Dy20Mo12Zr20H8O74S24", "method": "A stack is periodic, with one perfect trigonal prismatic sheet of 12 formula units between the two faces of a film of the insulator. The film was melted and quenched alone by the learned potential PET-MAD, with every mass set to 25 u, and four hydrogens on each face, which extra anions balance (two H₂O in an oxide). Restraints kept it within 21 Å, the anions apart, and each hydrogen on an anion near its face. That potential, with D3's dispersion, laid the sheet on the film and set the stack's height. Then r²SCAN+rVV10 relaxed its atoms for up to about eight steps at Γ, and r²SCAN at one other k-point lined up the sheet and the film's middle by the potentials at their atoms. The insulator's edges are medians over 6 cells of the glass alone, which PET-MAD quenched and r²SCAN relaxed. They are from PBE0 with 1/ε∞ of exact exchange, in one snapshot of PET-MAD's zero-point and 300 K vibrations. The sheet is cut from the 2H crystal, as r²SCAN+rVV10 relaxes that. Its edges are the free sheet's in HSE06, each moved as spin–orbit coupling moves r²SCAN's. The code is our DFT code, but for the crystal, the spin–orbit shifts and the glass's ε∞, which are VASP's.", "check_against_measurements": {"summary": "This method failed its check, against 20 barriers for holes by photoemission on MoS₂ and WS₂ of one or more layers. A change of insulator was 1.31 eV off (root mean square), where 0.5 was allowed and predicting no change gives 1.28. The values were 1.0 eV off, and the worst, one each of TiO₂ and ZnO, 2.5 eV. Three changes of channel on silica were 0.95 eV off, against 0.57. Six conduction edges by internal photoemission were from 0.4 eV too low to 1.4 eV too high. These figures are from before hydrogen was tethered to the anions in the melt. The channel's gap, which the barrier for electrons subtracts, is unchecked, as are the density, the permittivity and the bonds.", "properties": {}}, "known_limit": "Where our DFT code holds a lanthanide's 4f shell in the core, it uses pslibrary's PAW files with an added f projector. That projector was set by agreement with VASP, so a repeat in VASP isn't wholly independent.", "caveats": ["The barriers rest on the dipoles of the film's faces, which the potential and the assumed amount of hydrogen set, and the standard errors leave that out. The potential feels no long-range field, and nothing keeps a film unpolarised. So a stack's barriers are for the film's middle, between faces whose own can differ by 2 eV. An insulator that is grown on a sheet may meet it quite differently, and its screening of the sheet's gap isn't included.", "A stack has a gap if r²SCAN gives it over 0.3 eV at its one k-point. The others are averaged in, and the mean is unsound if they are the majority.", "The learned potential treated Dy as Y. DFT has Dy with its 4f shell in the core, so the edges leave out any 4f levels.", "By our own rule, a cell is partly crystallised if its cations' strongest Bragg peak is over half a perfect crystal's. Glassy ones have 0.15 to 0.4 of it, and some lie between.", "The hybrid's gaps of these glasses can miss those of real films by about 2 eV either way. Silica's is 9.9 eV against a measured 8.9 (Afanas'ev and Stesmans, 2000).", "The quick quench leaves defects in some films, such as molecules of water, or silicon with under four anions."], "against_photoemission": "This very pair wasn't compared. In the check's ZrO₂ on monolayer MoS₂, the barrier for holes is 1.51 eV below one group's measured value. In the check's ZrO₂ on multilayer MoS₂, the barrier for holes is 0.23 eV above one group's measured value. Those two groups' measurements conflict by about 1.7 eV, once the calculated change with thickness is allowed for. This design may miss by another amount.", "this_stack": {"electron_barrier_ev": 2.51, "hole_barrier_ev": 1.179, "r2scan_gap_at_one_k_point_ev": 2.123}, "mean_of_all_stacks": {"electron_barrier_ev": 2.941, "hole_barrier_ev": 0.747, "percent_with_a_gap": 100.0}, "partly_crystallised": false, "strongest_bragg_peak_of_the_cations": 0.35, "closest_pair_across_without_hydrogen": {"atoms": "S–O", "angstrom": 3.19}, "hydrogens_on_no_anion": 0, "oxygens_with_two_or_more_hydrogens": 1, "quench_ps": 13.8, "structure_from_learned_potential": {"lattice_angstrom": [[11.0, 0.0, 0.0], [-5.5, 9.526, 0.0], [0.0, 0.0, 26.28]], "sites_fractional": [["Mo", 0.1661, 0.6738, 0.0661], ["S", 0.8326, 0.3403, 0.0066], ["S", 0.8326, 0.3406, 0.1248], ["Mo", 0.3325, 0.0062, 0.0661], ["S", 0.9997, 0.6736, 0.0067], ["S", 0.999, 0.6732, 0.1249], ["Mo", 0.1643, 0.171, 0.0659], ["S", 0.8329, 0.8403, 0.0069], ["S", 0.8328, 0.8405, 0.125], ["Mo", 0.3327, 0.5077, 0.0657], ["S", 0.9987, 0.1727, 0.0068], ["S", 0.9985, 0.1735, 0.1249], ["Mo", 0.4996, 0.8414, 0.0665], ["S", 0.1666, 0.5081, 0.0067], ["S", 0.1659, 0.5072, 0.125], ["Mo", 0.4998, 0.3394, 0.0656], ["S", 0.1659, 0.0058, 0.0069], ["S", 0.1657, 0.0057, 0.1255], ["Mo", 0.666, 0.6738, 0.0659], ["S", 0.3318, 0.3389, 0.0072], ["S", 0.3312, 0.3386, 0.1241], ["Mo", 0.8321, 0.0067, 0.0659], ["S", 0.5002, 0.6765, 0.0075], ["S", 0.4996, 0.6744, 0.1252], ["Mo", 0.666, 0.1733, 0.0658], ["S", 0.333, 0.8402, 0.0071], ["S", 0.3322, 0.8405, 0.1254], ["Mo", 0.8328, 0.5069, 0.0656], ["S", 0.4991, 0.1725, 0.0066], ["S", 0.4996, 0.1734, 0.1249], ["Mo", 0.9995, 0.8397, 0.066], ["S", 0.6658, 0.5072, 0.0064], ["S", 0.6664, 0.5067, 0.1248], ["Mo", 0.9993, 0.3404, 0.0657], ["S", 0.6656, 0.0066, 0.0069], ["S", 0.6668, 0.0082, 0.1252], ["Dy", 0.2174, 0.6803, 0.655], ["Dy", 0.8234, 0.204, 0.3655], ["O", 0.3811, 0.1704, 0.2645], ["Zr", 0.5294, 0.8976, 0.5874], ["O", 0.595, 0.3142, 0.5425], ["O", 0.6691, 0.3857, 0.3758], ["O", 0.2129, 0.655, 0.3952], ["O", 0.017, 0.5487, 0.7053], ["O", 0.0686, 0.7068, 0.5998], ["O", 0.7349, 0.6357, 0.6866], ["O", 0.1689, 0.0132, 0.5189], ["Dy", 0.4051, 0.053, 0.6921], ["O", 0.6119, 0.498, 0.4596], ["O", 0.6442, 0.0452, 0.534], ["Dy", 0.3429, 0.6721, 0.459], ["O", 0.689, 0.1498, 0.4346], ["O", 0.505, 0.7699, 0.2821], ["Zr", 0.5367, 0.3698, 0.6137], ["O", 0.534, 0.3075, 0.6882], ["O", 0.8787, 0.3657, 0.5153], ["Dy", 0.0211, 0.3356, 0.6897], ["Dy", 0.0396, 0.5831, 0.5326], ["O", 0.9704, 0.9143, 0.5929], ["Zr", 0.5483, 0.2884, 0.3059], ["O", 0.5475, 0.7739, 0.515], ["O", 0.2066, 0.2583, 0.446], ["Dy", 0.6953, 0.3525, 0.4644], ["O", 0.6008, 0.0834, 0.6383], ["O", 0.9935, 0.9474, 0.3396], ["O", 0.9967, 0.3783, 0.4131], ["O", 0.7621, 0.8135, 0.4662], ["O", 0.8816, 0.9912, 0.7185], ["O", 0.2255, 0.656, 0.8009], ["Zr", 0.4725, 0.0509, 0.4037], ["O", 0.3664, 0.1779, 0.5966], ["Zr", 0.6289, 0.6284, 0.5136], ["Dy", 0.2006, 0.945, 0.5916], ["O", 0.2707, 0.5172, 0.3086], ["Zr", 0.8286, 0.5445, 0.3328], ["Zr", 0.685, 0.9626, 0.4686], ["O", 0.4932, 0.7813, 0.8341], ["O", 0.1323, 0.3117, 0.7539], ["O", 0.4556, 0.1978, 0.4455], ["O", 0.7634, 0.4359, 0.6249], ["O", 0.1153, 0.1073, 0.2503], ["O", 0.031, 0.9229, 0.4327], ["Dy", 0.1989, 0.9986, 0.299], ["Zr", 0.7165, 0.0341, 0.6957], ["O", 0.5371, 0.981, 0.7346], ["O", 0.6064, 0.7758, 0.7382], ["O", 0.8041, 0.2427, 0.7169], ["O", 0.6624, 0.8832, 0.6349], ["O", 0.1585, 0.3531, 0.8939], ["Zr", 0.0027, 0.1131, 0.5998], ["Zr", 0.0968, 0.0387, 0.7211], ["Zr", 0.4158, 0.7709, 0.7613], ["O", 0.7315, 0.6947, 0.8402], ["Dy", 0.7993, 0.762, 0.7562], ["O", 0.9816, 0.4776, 0.8165], ["Dy", 0.0283, 0.2857, 0.483], ["O", 0.0317, 0.8542, 0.7618], ["O", 0.0493, 0.667, 0.3303], ["O", 0.843, 0.5819, 0.7722], ["O", 0.1201, 0.1947, 0.6633], ["Zr", 0.9585, 0.9014, 0.5057], ["O", 0.4552, 0.4726, 0.2283], ["Dy", 0.3404, 0.3654, 0.726], ["O", 0.151, 0.2615, 0.5549], ["Dy", 0.2631, 0.3226, 0.2847], ["O", 0.2931, 0.1555, 0.7449], ["O", 0.577, 0.1268, 0.3385], ["O", 0.2734, 0.9407, 0.3729], ["O", 0.6362, 0.5939, 0.5904], ["Dy", 0.7645, 0.428, 0.711], ["O", 0.8557, 0.6891, 0.5272], ["O", 0.345, 0.614, 0.7056], ["Zr", 0.8294, 0.8168, 0.3878], ["O", 0.8899, 0.6611, 0.4034], ["O", 0.2631, 0.8147, 0.7249], ["O", 0.2695, 0.1852, 0.3512], ["Dy", 0.549, 0.6666, 0.6633], ["O", 0.1911, 0.5109, 0.514], ["Zr", 0.0628, 0.6721, 0.7677], ["O", 0.1723, 0.9663, 0.6702], ["Zr", 0.2813, 0.4688, 0.5807], ["O", 0.4291, 0.5258, 0.911], ["O", 0.0568, 0.2536, 0.3375], ["O", 0.4268, 0.5773, 0.4063], ["O", 0.8991, 0.3967, 0.3214], ["Dy", 0.8562, 0.6796, 0.6149], ["Dy", 0.7435, 0.2459, 0.5822], ["Dy", 0.3399, 0.2259, 0.515], ["O", 0.3971, 0.4928, 0.7979], ["O", 0.1165, 0.4637, 0.6186], ["Zr", 0.5244, 0.6576, 0.3364], ["O", 0.7245, 0.6691, 0.3324], ["O", 0.4212, 0.4586, 0.5298], ["O", 0.4806, 0.8976, 0.4418], ["Zr", 0.0835, 0.1258, 0.3872], ["O", 0.3955, 0.6785, 0.6022], ["O", 0.3965, 0.4366, 0.6415], ["O", 0.7011, 0.4418, 0.2711], ["Zr", 0.108, 0.7673, 0.4056], ["Dy", 0.4295, 0.38, 0.4069], ["Dy", 0.1609, 0.4368, 0.8217], ["O", 0.471, 0.4326, 0.3261], ["O", 0.8754, 0.1742, 0.628], ["O", 0.8864, 0.0754, 0.4191], ["Zr", 0.5206, 0.6274, 0.8494], ["O", 0.6559, 0.8366, 0.3783], ["O", 0.9023, 0.0551, 0.5214], ["Zr", 0.1034, 0.4944, 0.3473], ["O", 0.356, 0.8927, 0.6171], ["O", 0.1546, 0.7416, 0.4781], ["H", 0.4184, 0.7245, 0.2633], ["H", 0.5468, 0.4828, 0.2357], ["H", 0.4463, 0.4677, 0.1915], ["H", 0.0162, 0.0723, 0.2541], ["H", 0.883, 0.431, 0.8219], ["H", 0.3281, 0.4529, 0.9121], ["H", 0.7742, 0.6373, 0.8447], ["H", 0.1008, 0.2927, 0.9211]]}, "structure_after_r2scan": {"lattice_angstrom": [[11.0, 0.0, 0.0], [-5.5, 9.526, 0.0], [0.0, 0.0, 26.28]], "sites_fractional": [["Mo", 0.1686, 0.7071, 0.0754], ["S", 0.8351, 0.3737, 0.0158], ["S", 0.8356, 0.3741, 0.1349], ["Mo", 0.3353, 0.0407, 0.0753], ["S", 0.002, 0.7072, 0.0159], ["S", 0.002, 0.7072, 0.1349], ["Mo", 0.1676, 0.206, 0.0754], ["S", 0.835, 0.8741, 0.016], ["S", 0.8351, 0.8736, 0.1349], ["Mo", 0.3348, 0.5405, 0.075], ["S", 0.0012, 0.2065, 0.0161], ["S", 0.0015, 0.2072, 0.1349], ["Mo", 0.5018, 0.8738, 0.0757], ["S", 0.1685, 0.5407, 0.0156], ["S", 0.1686, 0.5405, 0.1347], ["Mo", 0.5015, 0.3736, 0.0753], ["S", 0.1684, 0.0402, 0.0158], ["S", 0.1688, 0.0399, 0.1346], ["Mo", 0.6683, 0.7073, 0.0753], ["S", 0.3343, 0.3729, 0.016], ["S", 0.3332, 0.3727, 0.1345], ["Mo", 0.8346, 0.0403, 0.0756], ["S", 0.5018, 0.7076, 0.0159], ["S", 0.5014, 0.7065, 0.1348], ["Mo", 0.6686, 0.2074, 0.0755], ["S", 0.3355, 0.8739, 0.016], ["S", 0.3349, 0.8741, 0.135], ["Mo", 0.8355, 0.5404, 0.0753], ["S", 0.502, 0.2074, 0.0159], ["S", 0.5018, 0.2075, 0.135], ["Mo", 0.0019, 0.8738, 0.0753], ["S", 0.6683, 0.5404, 0.0159], ["S", 0.6694, 0.5406, 0.1343], ["Mo", 0.0019, 0.374, 0.0752], ["S", 0.6681, 0.0403, 0.0162], ["S", 0.6683, 0.0408, 0.1351], ["Dy", 0.2145, 0.6638, 0.6514], ["Dy", 0.8263, 0.2265, 0.3655], ["O", 0.3802, 0.1613, 0.2702], ["Zr", 0.5252, 0.8854, 0.5825], ["O", 0.5901, 0.307, 0.5387], ["O", 0.7193, 0.3709, 0.3708], ["O", 0.2061, 0.6542, 0.3855], ["O", 0.0142, 0.5335, 0.7016], ["O", 0.0652, 0.6881, 0.5963], ["O", 0.7313, 0.6273, 0.6828], ["O", 0.1683, 0.9957, 0.5155], ["Dy", 0.4036, 0.0474, 0.6855], ["O", 0.6065, 0.4964, 0.4495], ["O", 0.6409, 0.0321, 0.5294], ["Dy", 0.3302, 0.6636, 0.4547], ["O", 0.684, 0.1469, 0.4339], ["O", 0.5279, 0.7652, 0.2817], ["Zr", 0.5372, 0.3598, 0.6108], ["O", 0.5348, 0.2969, 0.6844], ["O", 0.8723, 0.3568, 0.5119], ["Dy", 0.0149, 0.3177, 0.6898], ["Dy", 0.0261, 0.5793, 0.5251], ["O", 0.9667, 0.8985, 0.5894], ["Zr", 0.5595, 0.2797, 0.3068], ["O", 0.5345, 0.755, 0.5083], ["O", 0.1841, 0.2294, 0.4479], ["Dy", 0.6945, 0.353, 0.4594], ["O", 0.5966, 0.0683, 0.6331], ["O", 0.9687, 0.9392, 0.3383], ["O", 0.0134, 0.3644, 0.4143], ["O", 0.7618, 0.8044, 0.4668], ["O", 0.8875, 0.9874, 0.7134], ["O", 0.2314, 0.6526, 0.7989], ["Zr", 0.4748, 0.0466, 0.4019], ["O", 0.3677, 0.1602, 0.5958], ["Zr", 0.6207, 0.6153, 0.5082], ["Dy", 0.1949, 0.9259, 0.5887], ["O", 0.2966, 0.5015, 0.3017], ["Zr", 0.8535, 0.5508, 0.327], ["Zr", 0.677, 0.9492, 0.463], ["O", 0.5141, 0.7811, 0.8249], ["O", 0.1373, 0.3101, 0.7536], ["O", 0.4578, 0.1985, 0.442], ["O", 0.7606, 0.4243, 0.6216], ["O", 0.1084, 0.089, 0.2495], ["O", 0.0208, 0.9087, 0.4295], ["Dy", 0.1743, 0.9689, 0.3021], ["Zr", 0.708, 0.0139, 0.6912], ["O", 0.5283, 0.9748, 0.7297], ["O", 0.6193, 0.7978, 0.7264], ["O", 0.7958, 0.2259, 0.7134], ["O", 0.6659, 0.8746, 0.6265], ["O", 0.1259, 0.3311, 0.8929], ["Zr", 0.0022, 0.1004, 0.5998], ["Zr", 0.0976, 0.0276, 0.7189], ["Zr", 0.4167, 0.7672, 0.7559], ["O", 0.7233, 0.6696, 0.833], ["Dy", 0.7979, 0.7557, 0.7513], ["O", 0.9862, 0.4635, 0.8091], ["Dy", 0.0255, 0.275, 0.4862], ["O", 0.0283, 0.8431, 0.7589], ["O", 0.0499, 0.7303, 0.3215], ["O", 0.8425, 0.5723, 0.7678], ["O", 0.1237, 0.1881, 0.6626], ["Zr", 0.9563, 0.8919, 0.5041], ["O", 0.4984, 0.4844, 0.2406], ["Dy", 0.3373, 0.3561, 0.7206], ["O", 0.1553, 0.2476, 0.5553], ["Dy", 0.2727, 0.2949, 0.282], ["O", 0.2952, 0.1477, 0.7404], ["O", 0.5804, 0.1144, 0.3364], ["O", 0.275, 0.9452, 0.3743], ["O", 0.6348, 0.5843, 0.5849], ["Dy", 0.7637, 0.4135, 0.708], ["O", 0.8612, 0.6716, 0.5227], ["O", 0.3536, 0.6095, 0.7025], ["Zr", 0.8185, 0.7919, 0.3865], ["O", 0.8929, 0.6407, 0.4026], ["O", 0.2545, 0.7977, 0.7206], ["O", 0.2462, 0.1683, 0.3524], ["Dy", 0.5506, 0.6601, 0.6572], ["O", 0.1829, 0.5018, 0.5137], ["Zr", 0.0638, 0.6611, 0.7637], ["O", 0.1667, 0.9524, 0.6666], ["Zr", 0.2794, 0.4592, 0.5765], ["O", 0.3873, 0.5328, 0.9036], ["O", 0.0567, 0.2482, 0.3338], ["O", 0.3728, 0.5397, 0.3984], ["O", 0.9574, 0.4346, 0.3204], ["Dy", 0.8532, 0.665, 0.6111], ["Dy", 0.7389, 0.233, 0.578], ["Dy", 0.3376, 0.2089, 0.515], ["O", 0.4059, 0.4892, 0.7932], ["O", 0.124, 0.4449, 0.6209], ["Zr", 0.5169, 0.6268, 0.3321], ["O", 0.7246, 0.6491, 0.3296], ["O", 0.4141, 0.4438, 0.5215], ["O", 0.4769, 0.8874, 0.4363], ["Zr", 0.0603, 0.1112, 0.3857], ["O", 0.3957, 0.6677, 0.5986], ["O", 0.3992, 0.4275, 0.6368], ["O", 0.712, 0.4301, 0.2689], ["Zr", 0.1089, 0.7662, 0.4024], ["Dy", 0.3953, 0.3559, 0.4101], ["Dy", 0.1701, 0.4344, 0.8215], ["O", 0.4775, 0.4036, 0.3333], ["O", 0.8755, 0.1659, 0.6241], ["O", 0.86, 0.0582, 0.4144], ["Zr", 0.5183, 0.6196, 0.8468], ["O", 0.6307, 0.7845, 0.3836], ["O", 0.9088, 0.0487, 0.5205], ["Zr", 0.14, 0.47, 0.35], ["O", 0.3514, 0.8776, 0.6142], ["O", 0.1667, 0.7357, 0.4737], ["H", 0.4499, 0.7403, 0.2592], ["H", 0.5873, 0.4821, 0.2419], ["H", 0.4921, 0.5175, 0.2072], ["H", 0.0115, 0.0618, 0.2558], ["H", 0.887, 0.4099, 0.8153], ["H", 0.2951, 0.4504, 0.9121], ["H", 0.7656, 0.6104, 0.8294], ["H", 0.0669, 0.2629, 0.9175]]}, "definitions": "The barrier for holes is the channel's valence edge less the insulator's, and that for electrons is the insulator's conduction edge less the channel's. By our own rule, the glass's valence edge passes over one filled level for every 20 anions, which in oxides usually puts it 0.2 to 0.7 eV under the highest, and with nitrogen can put it further. Its conduction edge passes over up to as many empty levels that are spread over fewer than ten atoms.", "run_times": ["r²SCAN and HSE06 on the channel in our DFT code, 2 runs (3 to 12 atoms): 8 to 30 s each on 16 vCPUs (AMD EPYC, Intel Xeon).", "melt, quench and vibrations of the glass with PET-MAD, 6 runs (99 atoms): 1,645 to 2,192 s each on 4 vCPUs (AMD EPYC).", "r²SCAN relaxation of the glass in our DFT code, 6 runs (99 atoms): 100 to 491 s each on 16 vCPUs (AMD EPYC, Intel Xeon).", "levels of the glass in our DFT code, once with HSE06 and twice with dielectric-dependent PBE0, 6 runs (99 atoms): 226 to 477 s each on 16 vCPUs (AMD EPYC, Intel Xeon).", "melt and quench of the film with PET-MAD, 16 runs (122 atoms): 630 to 2,782 s each on 4 vCPUs (AMD EPYC, Intel Xeon).", "relaxation of the sheet on the film with PET-MAD and D3, 16 runs (158 atoms): 476 to 1,164 s each on 4 vCPUs (AMD EPYC).", "r²SCAN+rVV10 relaxation of the stack in our DFT code, 16 runs (158 atoms): 69 to 206 s each on 16 vCPUs (AMD EPYC, Intel Xeon)."]}